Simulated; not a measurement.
{"formula": "GdC2", "space_group": "I4/mmm", "property": "magnetic order and moments", "units": {"net spin moment": "μB per formula unit", "spin moment of Gd": "μB"}, "notes": ["An atom's calculated moment is the spin within a sphere whose radius is about 0.4 of its shortest bond. That isn't what is measured: in an ionic crystal it leaves out part of the ion's spin, a tenth in one test. So no difference from a measured moment is worked out.", "A ground state's magnetic order is among collinear orders.", "A ground state's net spin moment is of the spins alone.", "A ground state's spin moment of Gd is of the spin within an atomic sphere.", "A hybrid's magnetic order is among a few collinear orders from r²SCAN's search.", "The starting structure is a calculated one from the Materials Project, with 3 atoms in the primitive cell.", "Each ground state has the lowest of a few collinear magnetic orders, which needn't be the real crystal's.", "A method without structure_from relaxed the crystal itself. Its time sums all of its runs on this crystal, with any search of magnetic orders. A method with structure_from starts from that ground state, whose runs its time leaves out, and so does one with relaxed_again_from, which then relaxes the crystal by its own method. Runs on elements and free atoms, which many crystals share, are mostly left out too. Machines differ, so like runs' times can differ severalfold. K-points are counted before symmetry."], "calculated": {"the local density approximation": [{"method": "LDA", "program": "our DFT code", "qualified_as": {"net spin moment": "in its own antiferromagnetic order"}, "values": {"magnetic order": "antiferromagnetic", "net spin moment": 0.0, "spin moment of Gd": 6.78}, "vCPU_hours": 0.18, "longest_run": "Our DFT code, LDA single point (6 atoms, 2,744 k-points, spin-polarised): 13 s on 4 vCPUs (AMD EPYC)"}], "GGAs": [{"method": "AM05", "program": "VASP 6.6.1", "qualified_as": {"net spin moment": "in its own antiferromagnetic order"}, "values": {"magnetic order": "antiferromagnetic", "net spin moment": 0.0, "spin moment of Gd": 6.8}}, {"method": "BLYP", "program": "our DFT code", "qualified_as": {"net spin moment": "in its own antiferromagnetic order"}, "values": {"magnetic order": "antiferromagnetic", "net spin moment": 0.0, "spin moment of Gd": 6.79}, "vCPU_hours": 0.18, "longest_run": "Our DFT code, BLYP single point (6 atoms, 2,304 k-points, spin-polarised): 10 s on 4 vCPUs (AMD EPYC)"}, {"method": "PBE", "program": "VASP 6.6.1", "qualified_as": {"net spin moment": "in its own antiferromagnetic order"}, "values": {"magnetic order": "antiferromagnetic", "net spin moment": 0.0, "spin moment of Gd": 6.81}}, {"method": "PBE", "program": "our DFT code", "qualified_as": {"net spin moment": "in its own antiferromagnetic order"}, "values": {"magnetic order": "antiferromagnetic", "net spin moment": 0.0, "spin moment of Gd": 6.82}, "vCPU_hours": 0.14, "longest_run": "Our DFT code, PBE single point (6 atoms, 2,400 k-points, spin-polarised): 9 s on 4 vCPUs (AMD EPYC)"}, {"method": "PBEsol", "program": "our DFT code", "qualified_as": {"net spin moment": "in its own antiferromagnetic order"}, "values": {"magnetic order": "antiferromagnetic", "net spin moment": 0.0, "spin moment of Gd": 6.81}, "vCPU_hours": 0.15, "longest_run": "Our DFT code, PBEsol single point (6 atoms, 2,744 k-points, spin-polarised): 11 s on 4 vCPUs (AMD EPYC)"}, {"method": "PBEsol", "program": "VASP 6.6.1", "qualified_as": {"net spin moment": "in its own antiferromagnetic order"}, "values": {"magnetic order": "antiferromagnetic", "net spin moment": 0.0, "spin moment of Gd": 6.8}}, {"method": "revPBE", "program": "our DFT code", "qualified_as": {"net spin moment": "in its own antiferromagnetic order"}, "values": {"magnetic order": "antiferromagnetic", "net spin moment": 0.0, "spin moment of Gd": 6.82}, "vCPU_hours": 0.14, "longest_run": "Our DFT code, revPBE single point (6 atoms, 2,400 k-points, spin-polarised): 11 s on 4 vCPUs (AMD EPYC)"}, {"method": "RPBE", "program": "our DFT code", "qualified_as": {"net spin moment": "in its own antiferromagnetic order"}, "values": {"magnetic order": "antiferromagnetic", "net spin moment": 0.0, "spin moment of Gd": 6.82}, "vCPU_hours": 0.16, "longest_run": "Our DFT code, RPBE single point (6 atoms, 2,400 k-points, spin-polarised): 11 s on 4 vCPUs (AMD EPYC)"}], "GGAs with dispersion forces": [{"method": "BEEF-vdW", "program": "VASP 6.6.1", "qualified_as": {"net spin moment": "in its own antiferromagnetic order"}, "values": {"magnetic order": "antiferromagnetic", "net spin moment": 0.0, "spin moment of Gd": 6.82}}, {"method": "optB86b-vdW", "program": "VASP 6.6.1", "qualified_as": {"net spin moment": "in its own antiferromagnetic order"}, "values": {"magnetic order": "antiferromagnetic", "net spin moment": 0.0, "spin moment of Gd": 6.82}}, {"method": "optB88-vdW", "program": "VASP 6.6.1", "qualified_as": {"net spin moment": "in its own antiferromagnetic order"}, "values": {"magnetic order": "antiferromagnetic", "net spin moment": 0.0, "spin moment of Gd": 6.81}}, {"method": "PBE+D3", "program": "our DFT code", "qualified_as": {"net spin moment": "in its own antiferromagnetic order"}, "values": {"magnetic order": "antiferromagnetic", "net spin moment": 0.0, "spin moment of Gd": 6.81}, "vCPU_hours": 0.16, "longest_run": "Our DFT code, PBE+D3 relaxation (3 atoms, 5,488 k-points, spin-polarised, 6 steps): 12 s on 16 vCPUs (Intel Xeon)"}, {"method": "rev-vdW-DF2", "program": "VASP 6.6.1", "qualified_as": {"net spin moment": "in its own antiferromagnetic order"}, "values": {"magnetic order": "antiferromagnetic", "net spin moment": 0.0, "spin moment of Gd": 6.81}}, {"method": "revPBE+D3", "program": "our DFT code", "qualified_as": {"net spin moment": "in its own antiferromagnetic order"}, "values": {"magnetic order": "antiferromagnetic", "net spin moment": 0.0, "spin moment of Gd": 6.81}, "vCPU_hours": 0.14, "longest_run": "Our DFT code, revPBE+D3 single point (6 atoms, 2,744 k-points, spin-polarised): 11 s on 4 vCPUs (AMD EPYC)"}, {"method": "rVV10", "program": "VASP 6.6.1", "qualified_as": {"net spin moment": "in its own antiferromagnetic order"}, "values": {"magnetic order": "antiferromagnetic", "net spin moment": 0.0, "spin moment of Gd": 6.81}}, {"method": "vdW-DF-cx", "program": "VASP 6.6.1", "qualified_as": {"net spin moment": "in its own antiferromagnetic order"}, "values": {"magnetic order": "antiferromagnetic", "net spin moment": 0.0, "spin moment of Gd": 6.82}}, {"method": "vdW-DF2", "program": "VASP 6.6.1", "qualified_as": {"net spin moment": "in its own antiferromagnetic order"}, "values": {"magnetic order": "antiferromagnetic", "net spin moment": 0.0, "spin moment of Gd": 6.79}}, {"method": "vdW-DF3-opt2", "program": "VASP 6.6.1", "qualified_as": {"net spin moment": "in its own antiferromagnetic order"}, "values": {"magnetic order": "antiferromagnetic", "net spin moment": 0.0, "spin moment of Gd": 6.81}}], "meta-GGAs": [{"method": "LAK", "program": "VASP 6.6.1", "qualified_as": {"net spin moment": "in its own antiferromagnetic order"}, "values": {"magnetic order": "antiferromagnetic", "net spin moment": 0.0, "spin moment of Gd": 6.98}}, {"method": "r²SCAN", "program": "our DFT code", "qualified_as": {"net spin moment": "in its own antiferromagnetic order"}, "values": {"magnetic order": "antiferromagnetic", "net spin moment": 0.0, "spin moment of Gd": 6.93}, "vCPU_hours": 0.31, "longest_run": "Our DFT code, r²SCAN relaxation (3 atoms, 5,488 k-points, spin-polarised, 5 steps): 33 s on 4 vCPUs (Intel Xeon 6975P-C)"}, {"method": "r²SCAN", "program": "VASP 6.6.1", "qualified_as": {"net spin moment": "in its own antiferromagnetic order"}, "values": {"magnetic order": "antiferromagnetic", "net spin moment": 0.0, "spin moment of Gd": 6.93}}, {"method": "r²SCAN", "program": "ABINIT 10.8.3", "qualified_as": {"net spin moment": "in its own antiferromagnetic order"}, "values": {"magnetic order": "antiferromagnetic", "net spin moment": 0.0, "spin moment of Gd": 6.9}}, {"method": "r²SCAN+D3", "program": "our DFT code", "qualified_as": {"net spin moment": "in its own antiferromagnetic order"}, "values": {"magnetic order": "antiferromagnetic", "net spin moment": 0.0, "spin moment of Gd": 6.93}, "vCPU_hours": 0.18, "longest_run": "Our DFT code, r²SCAN+D3 single point (12 atoms, 216 k-points, spin-polarised, light settings): 10 s on 4 vCPUs (AMD EPYC)"}, {"method": "r²SCAN+D4", "program": "our DFT code", "qualified_as": {"net spin moment": "in its own antiferromagnetic order"}, "values": {"magnetic order": "antiferromagnetic", "net spin moment": 0.0, "spin moment of Gd": 6.93}, "vCPU_hours": 0.18, "longest_run": "Our DFT code, r²SCAN+D4 single point (12 atoms, 216 k-points, spin-polarised, light settings): 11 s on 4 vCPUs (AMD EPYC)"}, {"method": "r²SCAN+rVV10", "program": "our DFT code", "qualified_as": {"net spin moment": "in its own antiferromagnetic order"}, "values": {"magnetic order": "antiferromagnetic", "net spin moment": 0.0, "spin moment of Gd": 6.93}, "vCPU_hours": 0.28, "longest_run": "Our DFT code, r²SCAN+rVV10 relaxation (6 atoms, 2,744 k-points, spin-polarised, 4 steps): 12 s on 16 vCPUs (AMD EPYC)"}], "hybrid functionals": [{"method": "B3LYP", "program": "our DFT code", "qualified_as": {"magnetic order": "undecided", "net spin moment": "in its own antiferromagnetic order"}, "values": {"magnetic order": "antiferromagnetic", "net spin moment": 0.0, "spin moment of Gd": 6.96}, "vCPU_hours": 5.7, "longest_run": "Our DFT code, B3LYP relaxation (6 atoms, 432 k-points, spin-polarised, 6 steps): 9.4 min on 16 vCPUs (Intel Xeon)"}, {"method": "HSE06", "program": "our DFT code", "qualified_as": {"magnetic order": "undecided", "net spin moment": "in its own antiferromagnetic order"}, "values": {"magnetic order": "antiferromagnetic", "net spin moment": 0.0, "spin moment of Gd": 6.96}, "vCPU_hours": 3.8, "longest_run": "Our DFT code, HSE06 relaxation (6 atoms, 432 k-points, spin-polarised, 5 steps): 4.8 min on 16 vCPUs (AMD EPYC)"}, {"method": "HSE06+D3", "program": "our DFT code", "qualified_as": {"magnetic order": "undecided", "net spin moment": "in its own antiferromagnetic order"}, "values": {"magnetic order": "antiferromagnetic", "net spin moment": 0.0, "spin moment of Gd": 6.95}, "vCPU_hours": 3.9, "longest_run": "Our DFT code, HSE06+D3 relaxation (6 atoms, 432 k-points, spin-polarised, 5 steps): 5.2 min on 16 vCPUs (AMD EPYC)"}, {"method": "HSEsol", "program": "our DFT code", "qualified_as": {"magnetic order": "undecided", "net spin moment": "in its own antiferromagnetic order"}, "values": {"magnetic order": "antiferromagnetic", "net spin moment": 0.0, "spin moment of Gd": 6.96}, "vCPU_hours": 3.9, "longest_run": "Our DFT code, HSEsol relaxation (6 atoms, 432 k-points, spin-polarised, 5 steps): 4.7 min on 16 vCPUs (AMD EPYC)"}, {"method": "PBE0", "program": "our DFT code", "qualified_as": {"magnetic order": "undecided", "net spin moment": "in its own antiferromagnetic order"}, "values": {"magnetic order": "antiferromagnetic", "net spin moment": 0.0, "spin moment of Gd": 6.96}, "vCPU_hours": 5.5, "longest_run": "Our DFT code, PBE0 relaxation (6 atoms, 432 k-points, spin-polarised, 5 steps): 8.9 min on 16 vCPUs (Intel Xeon)"}, {"method": "r²SCAN0", "program": "our DFT code", "qualified_as": {"magnetic order": "undecided", "net spin moment": "in its own antiferromagnetic order"}, "values": {"magnetic order": "antiferromagnetic", "net spin moment": 0.0, "spin moment of Gd": 7.0}, "vCPU_hours": 4.4, "longest_run": "Our DFT code, r²SCAN0 relaxation (6 atoms, 432 k-points, spin-polarised, 5 steps): 4.8 min on 16 vCPUs (AMD EPYC)"}, {"method": "r²SCANh", "program": "our DFT code", "qualified_as": {"magnetic order": "undecided", "net spin moment": "in its own antiferromagnetic order"}, "values": {"magnetic order": "antiferromagnetic", "net spin moment": 0.0, "spin moment of Gd": 6.97}, "vCPU_hours": 3.8, "longest_run": "Our DFT code, r²SCANh relaxation (6 atoms, 432 k-points, spin-polarised, 5 steps): 5.6 min on 16 vCPUs (AMD EPYC)"}]}, "without_a_value": [{"methods": ["SCAN in VASP"], "why": "Our set-up doesn't run it."}, {"methods": ["revTPSS in VASP"], "why": "Our set-up doesn't run it."}, {"methods": ["MS2 in VASP"], "why": "Our set-up doesn't run it."}, {"methods": ["r²SCAN-L in VASP"], "why": "Our set-up doesn't run it."}, {"methods": ["OFR2 in VASP"], "why": "Our set-up doesn't run it."}]}